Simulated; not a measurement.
{"formula": "C8H24MnN2Se10Sn4", "space_group": "I-4", "property": "magnetic ground state among collinear orders", "method": {"name": "r²SCAN+rVV10", "program": "dft", "known_error": "On insulators without a U in our tests, it told rightly whether a magnet has a net moment or is an antiferromagnet in 124 of 135, missed measured ordered moments by 0.4 μB on average, and gave an order to 9 of 22 that really have none. Its competing phases and elements may have used any of our builds. Put on one zero, their energies agreed within 0.13 meV per atom in nine of ten, but about one magnetic run in fifty ended in another state."}, "notes": ["The moments are spins alone, and a site's is that within a sphere whose radius is about 0.4 of its atom's shortest bond.", "The values with spin–orbit coupling rest on a further run, with no atom moved and the spins started along c. All the others leave it out.", "Without a U, the gap in r²SCAN+rVV10 of a compound with moments on an open d shell can be several times too narrow."], "caution": "Some of these results are doubtful; see the notes after them.", "values": {"magnetic_order": "antiferromagnetic", "kind_of_order_is_decided_in_this_method": true, "net_moment_μB_per_formula_unit": 0.0, "site_moments_μB": {"Mn": [4.27, -4.27]}, "with_spin_orbit": {"sizes_of_spin_moments_μB": {"Mn": 4.27}}, "without_it_on_the_same_k_points": {"sizes_of_spin_moments_μB": {"Mn": 4.27}}, "list_of_orders": [{"order": "the ground state's order (spins opposed in all of the Mn–Mn pairs at 9.84 Å and half at 10.35 Å)", "energy_meV_per_magnetic_atom": -1.1}, {"order": "spins opposed in none of the Mn–Mn pairs at 9.84 Å and all at 10.35 Å", "energy_meV_per_magnetic_atom": -1.1}, {"order": "spins opposed in half of the Mn–Mn pairs at 9.84 Å and half at 10.35 Å", "energy_meV_per_magnetic_atom": -0.8}, {"order": "parallel spins", "energy_meV_per_magnetic_atom": 0}]}, "structure": {"cell": {"a": 9.835, "c": 15.335}, "sites": [["N", "2a", 0, 0, 0], ["N", "2c", 0, 0.5, 0.25], ["H", "8g", 0.0284, 0.149, 0.0961], ["H", "8g", 0.0512, 0.3611, 0.1517], ["H", "8g", 0.0585, 0.7046, 0.2355], ["H", "8g", 0.0699, 0.1353, 0.9028], ["H", "8g", 0.0908, 0.3752, 0.3453], ["H", "8g", 0.095, 0.8087, 0.0143], ["Mn", "2b", 0, 0, 0.5], ["Sn", "8g", 0.0829, 0.3117, 0.6567], ["C", "8g", 0.0361, 0.6182, 0.1934], ["C", "8g", 0.0549, 0.8887, 0.0562], ["Se", "4f", 0, 0.5, 0.5547], ["Se", "8g", 0.1101, 0.7832, 0.7485], ["Se", "8g", 0.1293, 0.8069, 0.4292]], "relaxed_in": "r²SCAN+rVV10", "starting_structure": "a measured one from the Crystallography Open Database"}, "ground_state": {"method": "r²SCAN+rVV10", "program": "dft", "energy_above_hull_meV_per_atom": 66}, "notes_on_the_results": {"notes": ["By their coarse meshes of k-points, the list's energies can be several meV off.", "Spins are opposed in all of the Mn–Mn pairs at 9.84 Å and in half at 10.35 Å. The spins form alternating (110) layers, 7.0 Å apart. With its spins parallel, the net moment is 5.00 μB per formula unit, which counts the spin outside the spheres too. The spins lie 9.8 Å or more apart and hardly couple, so they would be paramagnetic at all but the lowest temperatures.", "This is the lowest state found from four collinear starts. The list's distances and energies, per Mn, are from rougher runs with fewer k-points, on the structure relaxed from parallel spins. With the full k-points, and relaxed only where that promised a gain, this state lies 1.0 meV per Mn below parallel spins. Relaxing this order promised next to no gain, so its structure is the one to which the parallel start relaxed.", "Other spin states of Mn were relaxed from the one that is given, of a net 5 μB per Mn, with any net moment held. They kept its symmetry, so another distortion could lower them. The state of 3 μB lies 1143 meV per Mn higher. Holding a net 1 μB per Mn in place of 5 costs 2.1 eV with no atom moved, so that wasn't relaxed."]}}